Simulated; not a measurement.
{"formula": "BiScS3", "space_group": "P2_1/m", "property": "refractive index and optical absorption", "method": {"name": "r²SCAN+rVV10 by independent particles, moved to HSE06's gap, without excitons, local fields, phonons or spin–orbit coupling", "program": "dft", "known_error": "In our tests on 54 crystals with direct gaps over 1.2 eV, it missed the refractive index measured below the gap by 3% on average, while Abbe numbers were about a quarter too high, and absorption near the edge was often only half the measured."}, "notes": ["If p, d or f levels of Bi form a band edge, spin–orbit coupling mixes them, which can brighten a weak or forbidden transition, though not one that parity forbids, and can shrink the spread between polarisations.", "The onsets share the error of HSE06's gap. In our tests on 56 compounds of Tl, Pb or Bi, HSE06 without spin–orbit coupling missed the measured gap by 0.5 eV on average, and was usually too wide.", "The remaining notes are on the crystal's structure and ground state.", "Without spin–orbit coupling, the gap in r²SCAN+rVV10 of a compound of Pb, Bi or Po can be far wider than the real one, as it is in PbTe and Bi₂Te₃.", "With spin–orbit coupling a gap in r²SCAN+rVV10 is usually too narrow, so it needn't be nearer the real one than the gap without."], "caution": "Some of these results are doubtful; see the notes after them.", "values": {"refractive_index_at_long_wavelengths": 2.83, "electronic_permittivity": 8.02, "refractive_index_at_589_nm": 3.2, "refractive_index_at_589_nm_by_polarisation": {"at 27° from a": 3.02, "along b": 3.17, "at 41° from c": 3.4}, "birefringence_at_long_wavelengths": 0.233, "birefringence_at_589_nm": 0.379, "abbe_number": null, "onset_of_direct_absorption_at_1_per_μm_eV": 2.28, "onset_above_band_gap_eV": 0.47, "onset_of_direct_absorption_at_10_per_μm_eV": 3.06, "direct_absorption_at_589_nm_per_μm": 0.097, "efficiency_of_an_ideal_solar_cell_0.5_μm_thick_by_direct_absorption_percent": 13.6}, "structure": {"cell": {"a": 6.359, "b": 3.829, "c": 10.659, "beta": 104.26}, "sites": [["Bi", "2e", 0.1297, 0.25, 0.1606], ["Sc", "2e", 0.2619, 0.25, 0.5169], ["S", "2e", 0.5169, 0.25, 0.3563], ["S", "2e", 0.7254, 0.25, 0.9665], ["S", "2e", 0.9553, 0.25, 0.63]], "relaxed_in": "r²SCAN+rVV10", "starting_structure": "a calculated one from the Alexandria database"}, "ground_state": {"method": "r²SCAN+rVV10", "program": "dft", "energy_above_hull_meV_per_atom": 50, "magnetic_order": "none"}, "notes_on_the_results": {"notes": ["Every transition is moved up by 0.51 eV, which makes the least direct gap 2.07 eV, as in HSE06. The band gap in HSE06 is 1.81 eV, and without phonons nothing is absorbed between the two.", "The transition across r²SCAN+rVV10's least direct gap, at Γ, is forbidden or nearly so: its Kane energy 2|p|²/m is under 0.01 eV. The first transition at that point whose mean Kane energy is 1 eV or more lies 1.24 eV higher.", "Some polarisation reaches 1 per μm at 2.17 eV, and at 2.50 eV all of them do, a spread of 0.33 eV.", "Up to 9 eV, the mean ε₂, smoothed, has peaks of 14 at 3.8 eV and 13 at 4.8 eV.", "Light of 589 nm lies above the direct gap, so the index there is the real part of a complex one, which we haven't tested and which can change fast with the wavelength. The mean index rises by 0.3356 from 656 to 486 nm, for an Abbe number of 6.6, which doesn't count, since the crystal absorbs at or near those wavelengths.", "Sunlight (AM1.5G) offers 19.4 mA/cm² above the band gap of 1.81 eV, of which a film 500 nm thick on a mirror, with no reflection at its front, absorbs 9.9. With only the radiative loss of a perfect absorber with that gap, a film's efficiency would be 13.6%.", "Spin–orbit coupling, which is left out, narrows the least direct gap by 0.35 eV, and may move the onsets by as much. The absorption at 589 nm could then be much stronger. A solar cell's efficiency could be far from this one."]}, "run_times": {"this_property": ["HSE06 single point with band energies (10 atoms, 60 k-points, bands at 1 k-point): 68 s on 16 vCPUs (AMD EPYC).", "r²SCAN+rVV10 single point with independent-particle optics, 2 runs (10 atoms, 60 k-points): 20 s (1 k-point for the optics, 28 empty bands) and 6.0 min (57 empty bands) on 4 vCPUs (AMD EPYC).", "Together these used 43 vCPU-minutes."]}}